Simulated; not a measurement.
{"formula": "In5AtBr4", "space_group": "C2/m", "property": "relaxed structure and formation energy", "method": {"name": "r²SCAN+rVV10", "program": "our DFT code", "known_error": "On compounds with a large volume per atom in our tests, it missed measured formation enthalpies by 0.06 eV per atom and volumes by 1.7% on average."}, "notes": ["The values with spin–orbit coupling rest on a further run, with no atom moved. All the others leave it out. In our tests on six compounds, our DFT code and VASP differed by 0.01 eV per atom on average in the coupling's effect on the formation energy.", "The hull is built from a list of measured and predicted phases of these elements, in the same method. Most of those were relaxed by a learned potential and then loosely by DFT, which in a few left the potential's cell as it was.", "A label such as In1 counts that element's sites, in the structure's order.", "Our list of phases has no other structure of this formula, so none was compared.", "Nearly all the compounds of At from which the hull is built are copies of like elements' compounds, so a missing competing phase is likelier than usual.", "Spin–orbit coupling, left out unless a result names it, is strong in At. In our r²SCAN tests it raised four astatides' formation energies by 0.2 eV per At atom, lowered KAtF₄'s by as much, and narrowed the astatides' gaps by up to 0.9 eV.", "Astatine has no stable isotope, so this crystal is radioactive.", "With spin–orbit coupling a gap in r²SCAN+rVV10 is usually too narrow, so it needn't be nearer the real one than the gap without."], "caution": "Some of these results are doubtful; see the notes after them.", "values": {"formation_energy_eV_per_atom": -0.611, "energy_above_hull_meV_per_atom": 60, "band_gap_eV": 0.91, "gap_is_direct": false, "least_direct_gap_eV": 1.01, "density_g_per_cm3": 5.42, "volume_Å3_per_atom": 33.79, "magnetic_order": "none", "formation_energy_with_spin_orbit_eV_per_atom": -0.587, "band_gap_with_spin_orbit_eV": 0.74, "least_direct_gap_with_spin_orbit_eV": 0.85, "dimensions_of_bonding": 3, "is_polar": false, "nearest_neighbours_Å": {"In–Br": 2.97, "In–At": 3.41}, "neighbours": {"In1": "6 Br (4 at 3.22 and 2 at 3.23 Å) [InBr₆ octahedron, angles 78 to 102°]", "In2": "4 Br (2 at 3.06 and 2 at 3.22 Å), 3 In (2 at 3.55 and 1 at 3.89 Å) and 1 At at 3.99 Å [1 more Br at 3.86 Å]", "In3": "4 Br (1 at 2.97, 1 at 3.32 and 2 at 3.55 Å), 2 At at 3.41 Å and 2 In at 3.52 Å", "At": "6 In (4 at 3.41 and 2 at 3.99 Å)", "Br1": "6 In at 3.06 to 3.55 Å", "Br2": "5 In (1 at 2.97 and 4 at 3.22 Å)"}, "lowest_mixture_of_other_formulas": [{"formula": "InBr", "space_group": "Cmcm", "share_of_atoms": 0.8, "formation_energy_eV_per_atom": -0.741, "structure_is_from": "the Materials Project"}, {"formula": "InAt", "space_group": "Cmcm", "share_of_atoms": 0.2, "formation_energy_eV_per_atom": -0.39, "structure_is_by_analogy": true}], "energy_above_that_mixture_meV_per_atom": 60}, "structure": {"cell": {"a": 14.386, "b": 4.515, "c": 11.563, "beta": 115.86}, "sites": [["In", "2a", 0, 0, 0], ["In", "4i", 0.2067, 0, 0.8685], ["In", "4i", 0.3538, 0, 0.5683], ["At", "2c", 0, 0, 0.5], ["Br", "4i", 0.2206, 0, 0.2506], ["Br", "4i", 0.465, 0, 0.1754]], "relaxed_in": "r²SCAN+rVV10", "before_relaxation": {"source": "a guess, made by putting other elements into another crystal's structure, with its cell estimated from like compounds, by learned potentials and a fit to DFT's volumes", "space_group": "C2/m", "cell": {"a": 15.597, "b": 4.684, "c": 11.638, "beta": 119.45}, "sites": [["In", "2a", 0, 0, 0], ["In", "4i", 0.1983, 0, 0.836], ["In", "4i", 0.3655, 0, 0.5941], ["At", "2c", 0, 0, 0.5], ["Br", "4i", 0.2125, 0, 0.2554], ["Br", "4i", 0.4469, 0, 0.1498]]}}, "notes_on_the_results": {"notes": ["DFT reaches this structure both by itself and after a learned potential has taken the relaxation's first steps. No distortion of lower symmetry was looked for, except any that an order of spins or orbitals brings, so the crystal may be unstable against one.", "Through its 6 Br, In1 shares edges with 8 In, and corners with 10 In (In–Br–In 90 to 149°). Through its 4 Br, In2 shares edges with 4 In, and corners with 10 In (In–Br–In 90 to 171°). Through its 4 Br, In3 shares edges with 5 In, and corners with 9 In (In–Br–In 79 to 171°). That count leaves out At.", "The formation energy is relative to fcc In, solid At₂ (a calculated form, as the solid has never been made) and solid Br₂.", "No moments survive from a start with parallel spins.", "The band gap is indirect, from the zone-boundary point k = (0, 0, 0.5) to the zone-boundary point k = (0.5, 0.5, −0.5). The least direct gap lies at the zone-boundary point k = (0, 0, 0.5). Here k is in the reciprocal axes of the conventional cell.", "Spin–orbit coupling changes the gap by at most a third, and on average narrows the direct gaps by under a third of the least one, so the bands are taken not to be inverted by it.", "At its size, the gap in r²SCAN+rVV10 is typically 20 to 40% too narrow, by our tests, and can be under half the real one."]}, "run_times": {"relaxation_and_ground_state": ["The learned potential PET-MAD, first guess at the structure, which DFT may not use (10 atoms): 14 s on 4 vCPUs (AMD EPYC).", "Our DFT code, r²SCAN+rVV10 single point, 3 runs (10 atoms): from 24 s (24 k-points) to 97 s (30 k-points, spin-polarised) on 4 vCPUs (Intel Xeon), summing to 3.4 min.", "Our DFT code, r²SCAN+rVV10 relaxation, unconverged (10 atoms, 30 k-points, 31 steps): 5.5 min on 16 vCPUs (Intel Xeon).", "Our DFT code, r²SCAN+rVV10 relaxation, 3 runs (10 atoms): from 21 s (30 k-points, 2 steps) to 74 s (24 k-points, 8 steps) on 16 vCPUs (Intel Xeon), summing to 2.3 min.", "Our DFT code, r²SCAN+rVV10 relaxation (10 atoms, 24 k-points, 11 steps): 4.2 min on 4 vCPUs (Intel Xeon).", "Our DFT code, r²SCAN+rVV10 single point with band energies (10 atoms, 30 k-points, bands at 75 k-points): 13 s on 16 vCPUs (Intel Xeon).", "Our DFT code, r²SCAN+rVV10 single point with band energies (10 atoms, 30 k-points, bands at 32 k-points): 35 s on 4 vCPUs (Intel Xeon).", "Our DFT code, r²SCAN+rVV10+SOC single point with band energies, 2 runs (10 atoms, 24 k-points): 41 s (bands at 9 k-points) and 7.5 min (with a search for the band edges over many further k-points) on 16 vCPUs (Intel Xeon).", "Together these used 4.9 vCPU-hours."]}}